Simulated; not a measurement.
{"formula": "Na5NpO6", "space_group": "C2/m", "property": "phonon spectrum", "method": {"name": "harmonic phonons by finite displacements in r²SCAN", "program": "The DFT code for the forces and phonopy 4.13 for the interpolation, with our own scripts for the force constants and sums", "known_error": "In our tests of r²SCAN on insulators without moments, the highest optical frequency at Γ, without any longitudinal shift, was typically 1.3% from the measured one (91 crystals) and the entropy at 298 K 1.2% (62), with nine in ten within about 6 and 4%, but one soft polar mode was 30% too low."}, "notes": ["The force constants are from frozen waves at 6 distinct wavevectors, on a superlattice that is at least 11 Å across.", "The LO–TO splitting is from Born charges and ε∞ found by perturbation theory with r²SCAN.", "The sums over the modes are given whether or not the crystal survives to each temperature, and leave out anharmonicity and thermal expansion.", "An instability between the calculated wavevectors could be missed, as could a weak one to a uniform strain.", "The Debye temperature is that of a Debye spectrum with the same mean frequency, and can lie far from the usual one, which rests on the sound waves.", "The dispersion's lines are in the reciprocal axes of the conventional cell, and run from Γ up to the wave that doubles the primitive cell. A point with * is interpolated, which is least sure for the lowest branches, and can make a real mode imaginary. At ζ = 0 the longitudinal modes have their shift for that direction.", "Wavevectors q are in the reciprocal axes of the conventional cell. After ≡ comes the shortest equivalent one.", "The vibrations are calculated without spin–orbit coupling, which can shift them with such heavy atoms.", "We haven't tested the vibrations of any compound of Np, Pu, Am or Cm against measurement.", "The remaining notes are on the crystal's structure and ground state.", "Where empty 5f levels set the gap, that in r²SCAN can be far narrower than a hybrid functional's, and we haven't tested it against measurement.", "With spin–orbit coupling a gap in r²SCAN is usually too narrow, so it needn't be nearer the real one than the gap without."], "structure": {"cell": {"a": 5.783, "b": 9.939, "c": 5.712, "beta": 110.32}, "sites": [["Na", "2a", 0, 0, 0], ["Na", "4g", 0, 0.3238, 0], ["Na", "4h", 0, 0.1667, 0.5], ["Np", "2d", 0, 0.5, 0.5], ["O", "4i", 0.2887, 0, 0.712], ["O", "8j", 0.2187, 0.3552, 0.7238]], "relaxed_in": "r²SCAN", "starting_structure": "a measured one from the Crystallography Open Database"}, "values": {"has_imaginary_modes": false, "highest_frequency_cm-1": 692, "optical_frequencies_at_gamma_cm-1": [59, 141, 156, 161, 183, 188, 205, 219, 224, 225, 230, 242, 245, 250, 261, 261, 269, 273, 300, 312, 323, 348, 358, 358, 359, 372, 392, 421, 442, 519, 528, 579, 685], "frequencies_at_zone_boundary_cm-1": {"q = (1, 0, 0) ≡ (0, 1, 0)": [55, 69, 79, 110, 128, 146, 159, 161, 197, 199, 210, 213, 221, 227, 231, 235, 252, 256, 269, 271, 280, 301, 316, 321, 348, 356, 367, 368, 375, 391, 414, 486, 529, 581, 630, 685], "q = (1/2, 1/2, 1/2)": [56, 85, 94, 120, 123, 149, 152, 169, 172, 189, 200, 205, 212, 222, 240, 244, 250, 258, 260, 275, 278, 309, 314, 334, 346, 351, 356, 366, 378, 383, 424, 522, 536, 561, 630, 688], "q = (0, 0, 1/2)": [59, 61, 68, 107, 127, 149, 173, 173, 180, 209, 212, 215, 227, 233, 242, 242, 254, 255, 266, 273, 295, 297, 304, 324, 346, 348, 362, 365, 367, 420, 425, 442, 519, 550, 663, 686], "q = (1/2, 1/2, 0)": [62, 72, 84, 114, 138, 155, 156, 177, 182, 187, 197, 210, 216, 230, 238, 249, 253, 260, 264, 283, 293, 298, 311, 317, 343, 357, 362, 365, 366, 378, 456, 502, 522, 556, 638, 686], "q = (1, 0, 1/2) ≡ (0, 1, 1/2)": [68, 88, 108, 110, 135, 147, 152, 167, 175, 194, 204, 205, 216, 227, 229, 232, 241, 251, 264, 290, 298, 308, 310, 318, 347, 355, 358, 362, 369, 377, 481, 529, 537, 557, 605, 686]}, "dispersion_cm-1": {"(ζ, 0, 0)": {"ζ = 0": [0, 0, 0, 78, 148, 156, 161, 183, 188, 205, 219, 225, 229, 230, 242, 245, 251, 261, 261, 273, 281, 300, 312, 323, 350, 358, 359, 372, 379, 392, 421, 442, 519, 570, 659, 685], "ζ = 1/2*": [58, 77, 81, 112, 139, 152, 164, 175, 175, 191, 194, 209, 223, 229, 239, 248, 255, 255, 269, 282, 289, 300, 313, 315, 346, 350, 361, 366, 369, 387, 456, 468, 550, 556, 636, 686], "ζ = 1": [55, 69, 79, 110, 128, 146, 159, 161, 197, 199, 210, 213, 221, 227, 231, 235, 252, 256, 269, 271, 280, 301, 316, 321, 348, 356, 367, 368, 375, 391, 414, 486, 529, 581, 630, 685]}, "(0, ζ, 0)": {"ζ = 0": [0, 0, 0, 59, 141, 161, 172, 183, 188, 205, 220, 224, 225, 230, 242, 250, 261, 261, 263, 269, 273, 301, 312, 323, 348, 357, 358, 372, 380, 392, 421, 442, 528, 579, 644, 685], "ζ = 1/2*": [39, 48, 58, 76, 136, 160, 171, 176, 183, 196, 219, 220, 225, 229, 239, 239, 259, 260, 262, 267, 280, 301, 314, 320, 345, 357, 366, 368, 382, 389, 414, 466, 533, 578, 637, 685], "ζ = 1": [55, 69, 79, 110, 128, 146, 159, 161, 197, 199, 210, 213, 221, 227, 231, 235, 252, 256, 269, 271, 280, 301, 316, 321, 348, 356, 367, 368, 375, 391, 414, 486, 529, 581, 630, 685]}, "(0, 0, ζ)": {"ζ = 0": [0, 0, 0, 68, 155, 156, 161, 183, 188, 205, 219, 225, 225, 230, 242, 245, 256, 261, 261, 273, 286, 300, 313, 323, 352, 358, 359, 372, 385, 392, 421, 442, 519, 546, 665, 685], "ζ = 1/4*": [37, 42, 66, 73, 143, 151, 169, 181, 182, 202, 217, 220, 227, 233, 239, 247, 257, 259, 264, 279, 280, 304, 307, 320, 349, 353, 361, 364, 373, 415, 423, 440, 519, 548, 664, 686], "ζ = 1/2": [59, 61, 68, 107, 127, 149, 173, 173, 180, 209, 212, 215, 227, 233, 242, 242, 254, 255, 266, 273, 295, 297, 304, 324, 346, 348, 362, 365, 367, 420, 425, 442, 519, 550, 663, 686]}}, "density_of_states": {"bin_width_cm-1": 40, "percent_of_modes": [0, 5, 5, 7, 10, 14, 13, 10, 8, 9, 2, 3, 1, 3, 2, 2, 1, 3]}, "mean_frequency_cm-1": 290, "mean_frequency_by_element_cm-1": {"Na": 207, "Np": 177, "O": 378}, "debye_temperature_of_the_mean_frequency_K": 557, "widest_gap_cm-1": 0, "zero_point_energy_meV_per_atom": 54.0, "vibrational_free_energy_meV_per_atom": {"50 K": 54, "100 K": 52, "200 K": 41, "298 K": 22, "600 K": -76, "1000 K": -262}, "vibrational_entropy_J_per_K_mol_atoms": {"50 K": 1.5, "100 K": 5.6, "200 K": 14.9, "298 K": 22.6, "600 K": 38.4, "1000 K": 50.7}, "isochoric_heat_capacity_J_per_K_mol_atoms": {"50 K": 3.1, "100 K": 9.4, "200 K": 17.4, "298 K": 20.8, "600 K": 23.7, "1000 K": 24.5}, "isochoric_specific_heat_at_298_K_J_per_g_K": 0.557, "mean_on_site_force_constant_N_per_m": {"Na": 66, "Np": 835, "O": 154}, "rms_displacement_along_one_axis_at_298_K_Å": {"Na": 0.123, "Np": 0.068, "O": 0.092}, "rms_displacement_along_one_axis_at_0_K_Å": {"Na": 0.065, "Np": 0.027, "O": 0.059}, "rms_displacement_by_axis_at_298_K_Å": {"Na": {"a": 0.138, "b": 0.105, "c": 0.138}, "Np": {"a": 0.068, "b": 0.066, "c": 0.071}, "O": {"a": 0.092, "b": 0.091, "c": 0.094}}}, "ground_state": {"method": "r²SCAN", "program": "dft", "energy_above_hull_meV_per_atom": 0, "magnetic_order": "none"}, "notes_on_the_results": {"notes": ["The optical frequencies at Γ are without the shift of the longitudinal modes, which takes none above the highest.", "The zone's boundary is listed only where a wave doubles the cell. The softest mode there has 70% of its kinetic energy on Na and 22% on Np. Na moves furthest.", "The spectrum has no gap wider than 6 cm⁻¹."]}, "run_times": {"this_property": ["r²SCAN single point (12 atoms, 192 k-points): 17 s on 4 vCPUs (AMD EPYC).", "r²SCAN single point, 98 runs: from 14 s (12 atoms, 192 k-points) to 45 s (24 atoms, 96 k-points) on 16 vCPUs (AMD EPYC), summing to 48 min.", "r²SCAN DFPT permittivity and Born charges with their ground state (12 atoms, 180 k-points, 6×6×6 k-mesh for the field's response in a reduced basis, 1,440-point k-mesh for the sum of the electric susceptibility): 2.8 min on 16 vCPUs (AMD EPYC).", "phonopy, phonon spectrum and thermal properties from given force constants (12 atoms): 3 s on 4 vCPUs (AMD EPYC).", "phonopy, phonon density of states from given force constants (12 atoms): 2 s on 4 vCPUs (AMD EPYC).", "phonopy, phonon dispersion from given force constants (12 atoms): 2 s on 4 vCPUs (AMD EPYC).", "Together these used 13 vCPU-hours."]}}